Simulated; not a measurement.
{"formula": "GeS2", "space_group": "I-42d", "property": "point defect", "of": {"defect": "N on S's site"}, "method": {"name": "r²SCAN supercell at one k-point, searched from several starting structures in PBEsol, corrected for its size, and set against HSE06's band edges", "program": "VASP 6.6.1, with our DFT code for the band edges and the permittivity, and pydefect 0.10.1 for the correction", "known_error": "Twenty-four acceptors' levels were 0.26 eV from measured ones on average, and mostly too deep; formation energies were 0.5 eV off for Schottky and Frenkel pairs, nearly all in halides, and a like calculation of neutral oxygen vacancies was 0.8 eV off."}, "notes": ["Charges from +3 to −1 were calculated, in a supercell of 48 atoms whose images lie 11.4 Å apart. There, at one mean-value k-point, away from Γ, VASP relaxed 17 defect structures with PBEsol, and then, with r²SCAN, the best at each charge that the defect held. A relaxation stops, often at its first step in the second functional, once it is predicted to gain under 4 meV more in the first or 8 meV in the second, and that gain is counted. One that runs out of steps may have up to 50 meV left. The size correction (after Kumagai and Oba) uses a static permittivity of 7.5 to 9.0 by axis.", "N₂ is taken as no richer than at 1000 K and 1 bar, and all else is at 0 K.", "The remaining notes are on the crystal's structure and ground state.", "The measured crystal that matches it was made under high pressure, and may be only metastable at normal pressure.", "A real form can lie above another if it is made at high pressure or temperature. DFT can also misrank two forms, as r²SCAN puts rutile above anatase, and hcp Co above bcc.", "The gap in r²SCAN is typically 20 to 30% too narrow, by our tests."], "caution": "Some of these results are doubtful; see the notes after them.", "values": {"host_band_gap_eV": 3.7, "stable_charges": null, "transition_levels": [{"charges": "+3/+1", "above_valence_band_eV": null, "below_conduction_band_eV": null}, {"charges": "+1/0", "above_valence_band_eV": null, "below_conduction_band_eV": null}, {"charges": "0/-1", "above_valence_band_eV": 1.22, "below_conduction_band_eV": 2.48}], "formation_energy_with_fermi_level_at_valence_band_top_eV": {"+3": 1.86, "+2": 2.62, "+1": null, "0": 3.06, "-1": 4.28}, "formation_energy_with_fermi_level_in_mid_gap_eV": 2.43, "growth_for_these_energies": {"favours_the_defect": "most", "chemical_potentials_from_elements_at_0_K_eV": {"N": -1.03, "S": -0.59}, "in_equilibrium_with": ["elemental Ge", "N₂ gas at 1000 K and 1 bar"]}, "unpaired_electrons": {"+3": 0, "+1": 0, "0": 1, "-1": 0}, "capture_of_a_carrier": {"charge_before": 0, "captures": "electron", "zero_phonon_line_eV": 2.48, "relaxation_energy_eV": 0.64, "mean_phonon_energy_meV": 39, "huang_rhys_factor": 16.4, "classical_barrier_to_nonradiative_capture_eV": 1.31, "emission_peak_if_radiative_eV": 1.84, "emission_width_at_300_K_eV": 0.47}}, "structure": {"cell": {"a": 5.676, "c": 9.018}, "sites": [["Ge", "4a", 0, 0, 0], ["S", "8d", 0.2283, 0.25, 0.125]], "relaxed_in": "r²SCAN", "starting_structure": "a measured one from the Crystallography Open Database"}, "ground_state": {"method": "r²SCAN", "program": "our DFT code", "energy_above_hull_meV_per_atom": 7, "magnetic_order": "none"}, "notes_on_the_results": {"notes": ["Aligned by the mean electrostatic potential, HSE06's valence-band top lies 0.39 eV below r²SCAN's, and its conduction-band bottom 0.32 eV above r²SCAN's, whose gap is 2.98 eV with the supercell's settings. Unless it is said below, a deep level stays put while those edges move, so its depth changes by that edge's shift.", "At a charge of −1, it has 2 Ge at 1.79 Å, where S had 2 Ge at 2.23 Å, and lies 0.3 Å off the site. At a charge of 0, with one unpaired electron and 78% of the atoms' spin on one N, it has 2 Ge at 1.86 Å, where S had 2 Ge at 2.23 Å, and lies 0.6 Å off the site. At a charge of +3, it has 1 S at 1.61 Å and 2 Ge at 1.91 to 1.97 Å, where S had 2 Ge at 2.23 Å, and lies 0.8 Å off the site, and one S atom has moved 3.1 Å towards the defect's site.", "At a charge of +1 it or the atoms near it can rearrange, but the best such structure that was found misses being stable by 0.29 eV where it comes nearest: it has 1 S at 1.73 Å and 2 Ge at 1.85 to 1.93 Å, where S had 2 Ge at 2.23 Å, and lies 0.9 Å off the site, and one S atom has moved 2.2 Å towards the defect's site.", "At a charge of 0 the defect can capture an electron from the conduction-band bottom, which frees 2.48 eV. The atoms then move, by 2.9 amu^½ Å in mass-weighted distance, and give 0.64 eV to phonons, so the emission peaks at 1.84 eV. Of that relaxation, 0.12 eV is the correction for the cell's size, mostly for the ions' polarisation beyond it. The motion and its forces are only those within the cell. By the forces that set off that motion, the phonons' mean energy is 39 meV, and so the Huang–Rhys factor is 16. That makes the band 0.37 eV wide at half its height in the cold, and 0.47 eV at 300 K. The two states' parabolas cross 1.3 eV up, which is the classical barrier to capture without light. Any error in HSE06's gap passes into these energies. Stiff modes rule the phonons' mean energy, so the Huang–Rhys factor is a lower bound. The electron is taken from its band's edge, though by this method it first traps itself in this crystal, by 0.43 eV, which would lower the zero-phonon line by as much. In our tests in GaN, this method's emission peaks were 0.15 to 0.9 eV too low.", "The closed shell at a charge of +1 came out unstable beside a stable open one, from whose structure it wasn't started. So a lower form or spin of it may have been missed, and its energy and levels aren't settled.", "These numbers aren't settled, and are only for information. The charges that came out stable are +3, 0 and −1. With the Fermi level at the valence-band top, the formation energy came out at 2.95 eV at a charge of +1. Counted from the valence-band top, the runs put the level (+3/0) at 0.40 eV.", "Only the nearest neighbours are listed, so longer bonds may be left out. HSE06 often makes so wide a gap too narrow, by a few tenths of an eV or, in the widest, by over 2 eV, so levels may lie further from one edge or both than is given, and one just inside the true gap may be missed. The edges' error also passes into the formation energies of charged states, and of those with a shallow or localised carrier.", "The remaining notes are on the crystal's structure and ground state.", "Its volume ends 6% larger than in the measured structure from which it began, which is beyond the usual error.", "The crystal lies 7 meV per atom above another structure of this formula, a measured one (COD 2106673) in space group P2_1/c, whose strongest bonds, judged by their lengths, form layers."]}, "run_times": {"this_property": ["Our DFT code, r²SCAN single point (6 atoms, 75 k-points): 5 s on 4 vCPUs (AMD EPYC).", "Our DFT code, HSE06 single point with band energies (6 atoms, 75 k-points, bands at 7 k-points): 40 s on 16 vCPUs (AMD EPYC).", "Our DFT code, r²SCAN single point with band energies (6 atoms, 5×5×5 k-mesh, bands at 4 k-points): 6 s on 4 vCPUs (AMD EPYC).", "Our DFT code, r²SCAN DFPT Γ-point phonons, permittivity and Born charges with their ground state (6 atoms, 75 k-points, further k-points of its own for the field's response): 14 s on 16 vCPUs (AMD EPYC).", "pydefect, finite-size charge corrections, 20 runs: 1 to 3 s each on 4 vCPUs (AMD EPYC), summing to 43 s.", "Its runs, timed or not, include those on the perfect crystal, and any on an element, but not those behind its hull of competing phases."]}}